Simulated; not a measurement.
{"formula": "MnPd2Zn", "space_group": "P4/mmm", "property": "magnetic ground state among collinear orders", "method": {"name": "r²SCAN", "program": "dft", "known_error": "On metals of V to Ni other than oxides and halides in our tests, it told rightly whether a magnet has a net moment or is an antiferromagnet in 82 of 96, made strong magnets' net moments 14% too large on average, and gave moments to 13 of 22 that have no magnetic order. Its competing phases and elements may have used any of our builds. Put on one zero, their energies agreed within 0.13 meV per atom in nine of ten, but about one magnetic run in fifty ended in another state."}, "notes": ["The moments are spins alone, and a site's is that within a sphere whose radius is about 0.4 of its atom's shortest bond.", "Moments that are too large can reverse the polarisation's sign, as they do in iron.", "In our tests r²SCAN made most magnetic metals' net moments too large, a few by over half. A weak moment can be several times too large, and even a large one may not be real."], "caution": "Some of these results are doubtful; see the notes after them.", "values": {"magnetic_order": "ferromagnetic", "kind_of_order_is_decided_in_this_method": true, "net_moment_μB_per_formula_unit": 4.75, "magnetisation_T": 0.96, "site_moments_μB": {"Mn": 4.2, "Pd": 0.22}, "spin_polarisation_at_fermi_level_percent": -28, "list_of_orders": [{"order": "parallel spins", "energy_meV_per_magnetic_atom": 0}, {"order": "spins opposed in none of the Mn–Mn pairs at 3.49 Å and all at 4.07 Å", "energy_meV_per_magnetic_atom": 4.9}, {"order": "spins opposed in none of the Mn–Mn pairs at 3.49 Å and 1/4 at 4.07 Å", "energy_meV_per_magnetic_atom": 13.3}, {"order": "spins opposed in none of the Mn–Mn pairs at 3.49 Å and half at 4.07 Å", "energy_meV_per_magnetic_atom": 17.7}, {"order": "spins opposed in all of the Mn–Mn pairs at 3.49 Å and none at 4.07 Å", "energy_meV_per_magnetic_atom": 17.9}]}, "structure": {"cell": {"a": 4.083, "c": 3.475}, "sites": [["Mn", "1a", 0, 0, 0], ["Pd", "2e", 0, 0.5, 0.5], ["Zn", "1c", 0.5, 0.5, 0]], "relaxed_in": "r²SCAN", "starting_structure": "a calculated one from the Alexandria database"}, "ground_state": {"method": "r²SCAN", "program": "dft", "energy_above_hull_meV_per_atom": 30}, "notes_on_the_results": {"notes": ["By their coarse meshes of k-points, the list's energies can be several meV off.", "The polarisation is averaged over about 0.1 eV, and is negative since it favours the minority spin.", "Another structure of this formula, one from the Materials Project in space group I4/mmm, lies 25 meV per atom below the crystal.", "This is the lowest state found from ten collinear starts. The list's distances and energies, per Mn, are from rougher runs with fewer k-points, on the structure relaxed from parallel spins. With the two compared states relaxed and with the full k-points, the best other state lies 7.6 meV per Mn higher. The list leaves out further states, from +27 up."]}}